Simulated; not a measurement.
{"formula": "Ag2U3S8", "space_group": "C2/m", "property": "magnetic ordering temperature, exchange couplings and magnons", "method": {"name": "r²SCAN+rVV10 fit to collinear orders' energies, with a classical Monte Carlo", "program": "The DFT code and UppASD 6.0.2", "known_error": "Our tests had too few crystals with such spins to give its error."}, "notes": ["These values belong to the calculated collinear order, which may well not be the real one, and another order would have others.", "The Curie–Weiss temperature is much rougher than an ordering temperature, and can have the wrong sign where couplings compete.", "With the same couplings, quantum spins S would have mean-field and Curie–Weiss temperatures (S + 1)/S times as large as these classical ones.", "An element's sites are numbered as they come in the structure.", "The remaining notes are on the crystal's structure and ground state.", "A partly filled 5f shell has several states in r²SCAN, and a calculation can end in one that is up to 0.1 eV per atom above the lowest, with another gap and another ranking of the magnetic orders.", "The ground state's moments on uranium are the spins alone, without the orbital moments that spin–orbit coupling brings. The real moments on uranium, and their order, may be quite different, or they may vanish.", "r²SCAN puts the filled 5f levels of uranium too high and the empty ones too low, so the real gap may be much wider than r²SCAN's.", "The ground state's two gaps alone don't show whether spin–orbit coupling has inverted the bands.", "r²SCAN+rVV10 can choose the wrong magnetic order, or give one to a crystal that really has none."], "caution": "Some of these results are doubtful; see the notes after them.", "values": {"curie_temperature_K": null}, "structure": {"cell": {"a": 11.765, "b": 7.893, "c": 6.903, "beta": 96.2}, "sites": [["Ag", "4i", 0.2885, 0, 0.9446], ["U", "2a", 0, 0, 0], ["U", "4h", 0, 0.2562, 0.5], ["S", "4i", 0.1174, 0, 0.3485], ["S", "4i", 0.3795, 0, 0.6209], ["S", "8j", 0.1205, 0.2367, 0.8508]], "relaxed_in": "r²SCAN+rVV10", "starting_structure": "a calculated one from the Alexandria database"}, "ground_state": {"method": "r²SCAN+rVV10", "program": "dft", "energy_above_hull_meV_per_atom": 75, "magnetic_order": "ferrimagnetic"}, "notes_on_the_results": {"notes": ["Because of the f moments of U, none of the figures below is given as a value.", "The couplings are from the energies of collinear orders, with the relaxed crystal held. 21 runs were made, in cells of up to 26 atoms, of which 1 is left out, for moments that changed their sizes or directions. The k-meshes have 32 to 72 points.", "They are fitted to E = −Σ J e·e over pairs of unit vectors, so a positive J favours parallel spins. There are 11 couplings, out to 7.4 Å, which take in those of longer bonds. Of the couplings, 7 are too small to tell from none, and taken as none. The fit misses the energies by 2.6 meV per spin, where those energies span 57 meV per spin. With only 7 of the couplings it misses by 3.1, so the others may be standing in for something else, and the results are rough. The spins are U1 1.4 and U2 1.4 μB, by the orders' net moments. Spin–orbit coupling is left out, and the functional describes the f moments of U badly, so what follows may be far from the truth.", "The chief couplings in meV, each with the first atom's number of such neighbours and how their spins lie: U2–U2 +53.0 (1 at 3.85 Å, parallel), +22.5 (1 at 4.04 Å, parallel), −3.8 (2 at 6.90 Å, parallel); U1–U2 −1.7 (4 at 4.00 Å, opposed).", "All of one atom's couplings add up to: U1 +6.84, U2 +71.3 meV. In such a sum each counts as positive where it favours this order. In the model, parallel spins lie 4.6 meV per spin above this order, with the structure held.", "Cooled in UppASD, the model ends in a spiral or canted state, 3.1 meV per spin below this order. That gain is 11.0% of the cooled state's energy. In that state the U1–U2 pairs at 4.00 Å that are opposed in this order have a mean cosine of −0.22, and the U2–U2 pairs at 6.90 Å that are parallel in this order have a mean cosine of −0.90. The gain is under twice what the fit misses its own energies by, so it doesn't show which state is really lower.", "In a classical Monte Carlo (UppASD) the cooled state orders at 73 K, against 322 K in mean field. That state isn't the collinear order that was calculated. In one direction its order has next to no stiffness, since its layers or chains are hardly coupled or since couplings cancel, and a lone layer or chain of such spins never quite orders. So the Monte Carlo's figure is only an estimate: the temperature at which the order spreads across the finite sample that was simulated, or across one of its layers. Whether and where the real crystal orders would depend on its anisotropy and on quantum fluctuations, which are left out. The Curie–Weiss temperature is +157 K for these classical spins. In a ferrimagnet the Curie–Weiss temperature describes only the susceptibility far above the transition, and says little about the transition itself."]}, "run_times": {"this_property": ["r²SCAN+rVV10 single point, 21 runs (spin-polarised): from 10 s (13 atoms, 72 k-points) to 2.4 min (26 atoms, 36 k-points) on 16 vCPUs (Intel Xeon), summing to 14 min.", "UppASD, classical Heisenberg Monte Carlo temperature scan with the model's ground state (3 spins and 8 couplings per cell, supercells of some thousands of spins): 87 s on 16 vCPUs (AMD EPYC).", "Together these used 4.1 vCPU-hours."]}}